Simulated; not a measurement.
{"formula": "BiSBr", "space_group": "Pnma", "property": "the gap in a hybrid whose share of exact exchange follows the crystal's screening", "method": {"name": "a dielectric-dependent hybrid, starting from the crystal as relaxed in r²SCAN+rVV10", "program": "dft", "run_in": "DD-r²SCANH with spin–orbit coupling", "in_general": "DD-r²SCANH is r²SCAN with a share 1/ε∞ of exact exchange at every range. Elements beyond Ni bring spin–orbit coupling, except beside some lanthanides. Zero-point motion, narrowing wide gaps by up to 1 eV, is omitted. Allowing for both, over 39 solids (Riemelmoser et al., 2026, Nat. Commun. 17, 8323) its mean error was 0.1 eV for gaps under 4.5 eV and 0.4 above. HSE06 rivals it only below 2 eV. The DFT code gives the permittivity and the levels, and our own scripts find the band edges among them.", "caveats": ["This hybrid has no fitted number, but its authors chose r²SCAN as its base by agreement with measured band gaps, and this crystal may have been among those compared."]}, "structure": {"cell": {"a": 8.23, "b": 4.06, "c": 9.821}, "sites": [["Bi", "4c", 0.1366, 0.25, 0.132], ["S", "4c", 0.3344, 0.25, 0.4483], ["Br", "4c", 0.0106, 0.25, 0.6742]], "relaxed_in": "r²SCAN+rVV10", "starting_structure": "a calculated one from the Materials Project"}, "values": {"band_gap_by_DD-r²SCANH_in_eV": 2.31, "excess_of_the_least_direct_gap_over_the_band_gap_by_DD-r²SCANH_in_eV": 0.06, "electronic_permittivity_by_r²SCAN": 7.51}, "notes_on_the_results": {"notes": ["The DFT code calculated the crystal as relaxed in r²SCAN+rVV10, with no atom moved, in the dielectric-dependent hybrid DD-r²SCANH, which here is r²SCAN with 13.3% exact exchange at every range.", "That share is the inverse of the electronic permittivity, which by perturbation theory in r²SCAN is 7.51, the mean of the principal values 6.34, 7.23 and 8.97.", "Band gap in DD-r²SCANH, with spin–orbit coupling: 2.31 eV, indirect, from a point near k = (0, 0.18, 0) to Γ. At their nearest, the two edges' k-points lie 0.27 Å⁻¹ apart. The least direct gap is 2.36 eV, at Γ. Without the coupling the band gap is 2.96 eV. The change that the coupling makes was found on a coarser k-mesh. Here k is in the reciprocal axes of the conventional cell."]}, "run_times": {"this_calculation": ["r²SCAN DFPT permittivity and Born charges with their ground state (12 atoms, 60 k-points, 160-point k-mesh for the field's response in a reduced basis): 2.0 min on 16 vCPUs (AMD EPYC).", "r²SCAN-based global hybrid single point with band energies, 2 runs (12 atoms): 44 s (12 k-points, bands at 7 k-points) and 77 s (32 k-points, bands at 5 k-points) on 16 vCPUs (AMD EPYC).", "r²SCAN+SOC single point with band energies (12 atoms, 20 k-points, with a search for the band edges over many further k-points): 3.8 min on 16 vCPUs (AMD EPYC).", "r²SCAN-based global hybrid+SOC single point with band energies (12 atoms, 12 k-points, bands at 3 k-points): 9.0 min on 16 vCPUs (Intel Xeon).", "Together these used 4.5 vCPU-hours."]}}